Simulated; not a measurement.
{"property": "migration barrier, by several methods", "host": "BN", "host_structure": "zinc-blende", "defect": "interstitial As", "charge": 5, "unpaired_electrons": 0, "definition": "The highest point of the lowest path that was found on which the guest can travel without end in at least one direction, counted from the defect's lowest form (a form is a relaxed local minimum), at a fixed charge and spin. As for diffusion in equilibrium, the path needn't pass through that form, though a guest that starts there has to get out of it first. The guest may take a host atom's site while that atom stays beside it (within 3.3 Å for the lowest form, unless the path has a lower one, and about 4.7 Å on the way, or 0.3 Å more in the larger cell). It leaves out the energy to form the defect, and any trapping at others. That path is r²SCAN's, for travel in all three dimensions. A rough first look in r²SCAN tried the charges +5, +3, +1 and −1. This one was taken as the lowest of those over part of the gap. It needn't be the stable one at a given Fermi level.", "in_every_method": "The structures are r²SCAN's, in fixed supercells on the host's r²SCAN lattice, and the other methods' values are at those. A method shares the doubts of those that it builds on. There is no zero-point, thermal or spin–orbit term, and the two functionals have no added dispersion term. The values are for supercells with no spin polarisation, and a state with opposite moments on two parts of the defect can be lower. A charged cell has a uniform background, and no correction, which would nearly cancel in a barrier.", "check_against_measurements": "Only the two functionals were set against measurements of anything like this defect. The search can miss a lower form or path, which no later method would mend, and a measured barrier can include trapping or be along a harder direction.", "methods": [{"method": "r²SCAN", "program": "dft", "how": "Plane-wave PAW DFT, on the host's r²SCAN lattice, with the supercell fixed and all atoms free. Forms were relaxed from many starts and joined by climbing-image elastic bands, in r²SCAN at 420 eV, in 128 sites with one mean-value k-point. The search then went on from its low forms and hops in 432 sites with the Γ point. In all it took 138 relaxations and 111 bands in r²SCAN. r²SCAN's barrier is from single points on the deciding structures, at 520 eV with one mean-value k-point. Those runs were made earlier, and aren't among the times below.", "known_error": "It missed 10 loosely measured barriers of interstitials, most in nitrides, by 0.43 eV on average (at worst 1.15 too low).", "doubts": ["Some of these results are doubtful; see the notes after them."], "barrier_eV": 7.2, "notes_on_the_results": {"doubts": ["In r²SCAN a form with the displaced host atom further from the guest, or the host further rearranged, lies up to 1.0 eV below the lowest compact form. It isn't the zero here, so the barrier may be too low by that much, or the defect may break up before it travels."]}}, {"method": "HSE06", "program": "dft", "how": "r²SCAN's value, plus the change from r²SCAN to HSE06 in self-consistent single points, in 128 sites at 520 eV with one mean-value k-point.", "known_error": "With its own structures it did about as well as r²SCAN on those.", "barrier_eV": 7.41}, {"method": "RPA+ on r²SCAN's orbitals", "program": "dft", "how": "r²SCAN's value, plus the change from r²SCAN to exact exchange with random-phase correlation and a local short-range correction, evaluated once on r²SCAN's orbitals. That is for the whole cell of 128 sites at 500 eV, without the cores' correlation, at the one k-point (½, ½, 0).", "known_error": "It wasn't checked on this sort of defect, and was no nearer than r²SCAN to other guests' measured barriers. Another k-point moved its change by up to 0.24 eV in a test with a small gap, and by 0.03 or less in four others.", "barrier_eV": 7.49, "each_run_with_its_scf": ["15.1 minutes on 32 vCPUs, with 22 GiB", "15.8 minutes on 32 vCPUs, with 22 GiB"]}, {"method": "RPA+ on HSE06's orbitals", "program": "dft", "how": "HSE06's value, plus the change from HSE06 to exact exchange with random-phase correlation and a local short-range correction, evaluated once on HSE06's orbitals. That is for the whole cell of 128 sites at 500 eV, without the cores' correlation, at the one k-point (½, ½, 0).", "known_error": "It wasn't checked on this sort of defect, and was no nearer than r²SCAN to other guests' measured barriers. Other k-points moved its change by up to 0.05 eV in five hops in Si and Ge.", "barrier_eV": 7.49, "each_run_with_its_scf": ["15.2 minutes on 32 vCPUs, with 28 GiB", "17.2 minutes on 32 vCPUs, with 28 GiB"]}, {"method": "CCSD(T) embedded in RPA+", "program": "dft", "how": "The value in RPA+ on HSE06's orbitals, plus the change when coupled cluster with singles, doubles and perturbative triples replaces it for 74 electrons on and around 1 As, 2 B and 8 N, in the same cell and at the same k-point. It keeps about 8 to 11 virtual natural orbitals for each occupied one, with an MP2 correction for more. The rest of the crystal stays in RPA+.", "known_error": "It wasn't checked on this sort of defect, and was no nearer than r²SCAN to other guests' measured barriers. A larger region or more virtual orbitals moved it by up to 0.03 eV in five simple closed-shell hops.", "barrier_eV": 7.47, "each_run_with_its_scf_and_rpa": ["60.8 minutes on 60 vCPUs, with 56 GiB", "51.6 minutes on 60 vCPUs, with 56 GiB"]}], "warnings_in_those_runs": {"correlation_precision": "With these settings, the correlated method runs partly below double precision."}, "structures": {"about": "r²SCAN's places in the smaller cell, in Å, of the atoms near the change, at the minimum and then at the saddle, where like atoms are paired by nearness. The saddle needn't lie beside the minimum, so the arrows needn't show a single hop, and an atom's periodic image may be nearer to the guest than the place that is shown. A star marks CCSD(T)'s region.", "unit_cell_ang": [[3.61, 0.0, 0.0], [0.0, 3.61, 0.0], [0.0, 0.0, 3.61]], "supercell_ang": [[0.0, 7.219, 7.219], [7.219, 0.0, 7.219], [7.219, 7.219, 0.0]], "atoms": ["As* 0.00 0.00 0.00 → 0.56 0.64 0.60", "B* -1.84 -1.84 1.84 → -0.56 -1.03 0.22", "N* -1.01 -1.01 -0.99 → -1.01 -1.02 -1.04", "N* 0.99 -1.00 1.01 → 0.76 -1.09 0.84", "N* -2.70 -2.70 2.71 → -2.72 -2.72 2.74", "N* -0.95 -2.69 0.95 → -0.94 -2.70 0.91", "N* -2.69 -0.95 0.95 → -2.79 -0.96 0.92", "N* -0.95 -0.95 2.70 → -0.93 -0.93 2.76", "N* -1.00 0.99 1.01 → -1.12 0.70 0.85", "N* 0.99 0.99 -0.99 → 1.04 1.03 -1.00", "B* -1.87 -1.87 -0.11 → -2.03 -1.91 0.00", "B -1.83 -3.79 1.83 → -1.85 -3.63 1.87", "B -3.79 -1.83 1.83 → -3.66 -1.83 1.86", "B -1.82 -1.82 3.79 → -1.84 -1.84 3.68", "B 0.12 -1.87 1.87 → -0.05 -1.90 1.96", "B -1.87 0.12 1.88 → -1.92 -0.08 1.90", "B 1.85 1.85 0.04 → 1.97 1.95 -0.08", "B 0.01 1.87 1.89 → 0.18 2.07 2.10", "N 0.89 2.70 0.92 → 0.90 2.70 0.92", "B 1.87 0.01 1.89 → 2.09 0.20 2.10", "N 2.70 0.89 0.92 → 2.71 0.91 0.92", "N 0.89 0.89 2.73 → 0.92 0.91 2.75", "B 0.01 -1.88 -1.86 → 0.00 -1.88 -1.87", "N 0.89 -2.73 -0.88 → 0.89 -2.75 -0.92", "B 1.87 -1.88 0.00 → 1.83 -1.90 -0.05", "B 1.85 -0.03 -1.85 → 1.84 -0.04 -1.84", "B -0.03 1.85 -1.85 → -0.03 1.84 -1.84", "B -1.88 0.01 -1.86 → -1.85 0.00 -1.84", "B -1.88 1.87 0.00 → -1.89 1.78 -0.03", "B 0.04 -3.70 -0.04 → 0.00 -3.66 -0.01", "N -0.92 2.70 -0.89 → -0.91 2.67 -0.87", "N -0.92 0.89 -2.69 → -0.91 0.89 -2.69", "N 0.89 -0.92 -2.69 → 0.89 -0.91 -2.69", "N 2.70 -0.92 -0.89 → 2.69 -0.92 -0.88", "N -2.73 -4.54 0.92 → -2.72 -4.51 0.92", "N -0.91 -4.54 2.73 → -0.92 -4.51 2.72", "N -4.54 -2.72 0.92 → -4.53 -2.73 0.92", "N -0.91 -2.72 4.55 → -0.92 -2.73 4.54", "N -4.54 -0.91 2.73 → -4.53 -0.92 2.73", "N -2.72 -0.91 4.55 → -2.72 -0.92 4.54", "N -2.73 0.89 -0.88 → -2.75 0.87 -0.91", "N -2.74 -2.74 -0.91 → -2.76 -2.75 -0.92", "N 0.91 -2.74 2.74 → 0.89 -2.73 2.74", "N -2.74 0.91 2.74 → -2.73 0.87 2.73", "B -0.02 3.62 0.02 → -0.05 3.63 -0.01", "B -3.63 -3.63 0.01 → -3.62 -3.61 0.01", "B -0.01 -3.63 3.63 → -0.02 -3.63 3.64", "B -3.63 -0.01 3.63 → -3.63 -0.02 3.64", "B -3.68 -3.68 3.68 → -3.59 -3.60 3.67", "B 0.04 0.05 3.70 → -0.04 -0.04 3.69", "B 3.62 -0.02 0.02 → 3.64 -0.05 -0.01", "B -3.70 0.05 -0.04 → -3.67 -0.01 0.01"]}, "run_times": ["r²SCAN single point, in the DFT code, 2 runs (129 atoms): 8 to 10 s each on 16 vCPUs (AMD EPYC).", "HSE06 single point, in the DFT code, 2 runs (129 atoms): 27 to 28 s each on 16 vCPUs (AMD EPYC).", "RPA+ single point on r²SCAN's orbitals, in the DFT code, 2 runs (129 atoms): 906 to 950 s each on 32 vCPUs (AMD EPYC).", "RPA+ single point on HSE06's orbitals, in the DFT code, 2 runs (129 atoms): 911 to 1,036 s each on 32 vCPUs (AMD EPYC).", "CCSD(T) within RPA+ single point on HSE06's orbitals, in the DFT code, 2 runs (129 atoms): 3,100 to 3,650 s each on 60 vCPUs (Intel Xeon)."]}